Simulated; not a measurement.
{"formula": "NbCoP", "space_group": "Pnma", "property": "magnetic moments under pressure", "method": {"name": "r²SCAN, from cells of slightly less and more volume with the shape and atoms relaxed, at 0 K", "program": "dft", "known_error": "In our tests of r²SCAN on three strongly magnetic metals, the net moment's fall with pressure was within 12% of the measured one in two of them, but three times too small in YFe₂, and in 29 crystals whose d ln m/d ln V was 1 or more, another meta-GGA found no magnetic order in half, and typically differed by a factor of two in the rest."}, "notes": ["The remaining notes are on the crystal's structure and ground state.", "r²SCAN can give a metal moments that are too large, or that the real one lacks, and can choose the wrong order."], "structure": {"cell": {"a": 6.11, "b": 3.578, "c": 6.951}, "sites": [["Nb", "4c", 0.0218, 0.25, 0.1724], ["Co", "4c", 0.1436, 0.25, 0.5644], ["P", "4c", 0.2803, 0.25, 0.881]], "relaxed_in": "r²SCAN", "starting_structure": "a calculated one from the Materials Project"}, "values": {"log_moment_slope_with_log_volume": 2.14, "hydrostatic_bulk_modulus_GPa": 246}, "ground_state": {"method": "r²SCAN", "program": "dft", "energy_above_hull_meV_per_atom": 0, "magnetic_order": "ferromagnetic"}, "notes_on_the_results": {"notes": ["With 2% less and more volume (steps of 0.02 in ln V), and the shape and atoms relaxed, in the same magnetic order, the pressure changes by +5.14 and −4.69 GPa, which is a bulk modulus of 246 GPa. Each 1% of volume changes a by 0.33%, b by 0.31% and c by 0.35%.", "The integral of the spin density's size, which is 0.32 μB per atom, changes by −4.33% when squeezed and by +4.24% when stretched, so d ln m/d ln V is 2.14. The net moment changes by −0.024 and +0.021 μB per formula unit."]}, "run_times": {"this_property": ["r²SCAN relaxation in a fixed cell, 6 runs (12 atoms, 588 k-points, spin-polarised): from 23 s (2 steps) to 45 s (4 steps) on 16 vCPUs (AMD EPYC), summing to 3.4 min."]}}